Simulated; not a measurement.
{"formula": "ScSbTe", "space_group": "Pnma", "property": "orbital make-up of the electronic states", "method": {"name": "r²SCAN+rVV10, with Löwdin's projections of the states", "program": "our DFT code", "known_error": "In our tests on 61 crystals, our DFT code and VASP agreed within 0.05 eV on a centre and 1 point on a share nine times in ten, but another choice of orbitals often changes a share by 10 to 60% of itself, and typically moves a centre by 0.1 eV, or by 0.3 for an early metal's d and 0.7 for a metal's p."}, "notes": ["Our DFT code projects the states on free atoms' orbitals, made orthogonal by Löwdin's method, and our own script averages over energy, so counts and shares are approximate.", "A shell's centre is the mean energy of the middle 80% of its filled states, over all its element's atoms, and its marks are the means around their 10% and 90% points. Its count includes its share of the bonds, so a formally empty shell has one too.", "Energies are from the valence-band top, and states are counted down to −17 eV. A shell may have gaps between its marks, so its centre is a mean and needn't be a level. Weight in a distant band can pull a mark far out, and the centre too.", "The shares of the highest filled and the lowest empty state are means over any states that are degenerate with them. Those within 0.3 eV can differ, since a flatter band nearby can outweigh that state.", "The rest of the states lies in shells that aren't named, such as most elements' outer s, or in no orbital, as between the atoms. Most metals' empty p shells aren't projected on, so their neighbours' counts and shares take in part of that weight.", "The d shell of Sc is wide enough to take in part of the neighbours' states, so its weight in the filled states can be too high.", "These states are calculated without spin–orbit coupling, which would split Sb 5p and Te 5p, and could mix or swap the make-up of the band edges.", "The remaining notes are on the crystal's structure and ground state.", "The ground state's two gaps alone don't show whether spin–orbit coupling has inverted the bands.", "Without spin–orbit coupling, a narrow gap in r²SCAN+rVV10 of a compound of Sb, Te, Hg or Tl can be too wide as well as too narrow."], "structure": {"cell": {"a": 7.58, "b": 4.077, "c": 9.785}, "sites": [["Sc", "4c", 0.2292, 0.25, 0.1603], ["Sb", "4c", 0.1194, 0.25, 0.4552], ["Te", "4c", 0.0698, 0.25, 0.8467]], "relaxed_in": "r²SCAN+rVV10", "starting_structure": "a calculated one from the Alexandria database"}, "values": {"filled_shells": {"Sc 3d": {"electrons_per_atom": 1.9, "centre_eV": -2.48, "lower_mark_eV": null, "upper_mark_eV": -1.0}, "Sb 5s": {"electrons_per_atom": 1.7, "centre_eV": -9.6, "lower_mark_eV": -12.3, "upper_mark_eV": -4.3}, "Sb 5p": {"electrons_per_atom": 3.4, "centre_eV": -3.49, "lower_mark_eV": null, "upper_mark_eV": -1.3}, "Te 5s": {"electrons_per_atom": 1.8, "centre_eV": -11.7, "lower_mark_eV": -12.6, "upper_mark_eV": -8.8}, "Te 5p": {"electrons_per_atom": 4.5, "centre_eV": -3.26, "lower_mark_eV": -5.4, "upper_mark_eV": -1.3}}, "shares_within_0.3_eV_of_the_valence_band_top_percent": {"Te 5p": 30, "Sc 3d": 29, "Sb 5p": 27, "Sb 5s": 6, "Te 5s": 2, "the rest": 6}, "shares_within_0.3_eV_of_the_conduction_band_bottom_percent": {"Sc 3d": 75, "Sb 5p": 9, "Te 5p": 5, "Sb 5s": 1, "Te 5s": 1, "the rest": 9}, "shares_of_the_highest_filled_state_percent": {"Te 5p": 36, "Sb 5p": 24, "Sc 3d": 24, "Sb 5s": 7, "Te 5s": 2, "the rest": 7}, "shares_of_the_lowest_empty_state_percent": {"Sc 3d": 76, "Te 5p": 6, "Sb 5p": 4, "Sb 5s": 2, "Te 5s": 1, "the rest": 11}}, "ground_state": {"method": "r²SCAN+rVV10", "program": "our DFT code", "energy_above_hull_meV_per_atom": 65, "magnetic_order": "none"}, "notes_on_the_results": {"notes": ["Part of Sc 3d lies far down, among the s bands, which pull its lower mark down to −7.3 eV, so that isn't given as a value.", "Part of Sb 5p lies far down, among the s bands, which pull its lower mark down to −7.7 eV, so that isn't given as a value."]}, "run_times": {"this_property": ["Our DFT code, r²SCAN+rVV10 single point with density of states (12 atoms, 84 k-points, 672-point k-mesh for the density of states): 33 s on 16 vCPUs (AMD EPYC)."]}}